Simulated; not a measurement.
{"formula": "Fe2BP3O12", "space_group": "P6_3/m", "property": "relaxed structure and ground state", "method": {"name": "r²SCAN", "program": "dft", "in_general": "The crystal is relaxed with density functional theory in a plane-wave PAW code, using r²SCAN, a meta-GGA functional, with spin. DFT starts from a learned potential's guess (PET-MAD or PET-OMat) where that lies near the starting structure, and from the starting structure too where the guess goes far. A few collinear magnetic orders are tried wherever a moment survives, and the relaxation keeps the starting symmetry unless such an order lowers it. All this is at 0 K, for perfectly ordered crystals, without zero-point energy, spin–orbit coupling, a Hubbard U or long-range dispersion forces."}, "structure": {"cell": {"a": 8.035, "c": 7.431}, "sites": [["Fe", "4f", "1/3", "2/3", 0.0475], ["B", "2a", 0, 0, 0.25], ["P", "6h", 0.3603, 0.0447, 0.25], ["O", "6h", 0.0576, 0.1903, 0.25], ["O", "6h", 0.1252, 0.5222, 0.25], ["O", "12i", 0.1635, 0.7295, 0.5799]], "relaxed_in": "r²SCAN", "starting_structure": "a measured one from the Crystallography Open Database", "before_relaxation": {"space_group": "P6_3/m", "cell": {"a": 8.031, "c": 7.409}, "sites": [["Fe", "4f", "1/3", "2/3", 0.0481], ["B", "2a", 0, 0, 0.25], ["P", "6h", 0.3604, 0.045, 0.25], ["O", "6h", 0.0571, 0.1904, 0.25], ["O", "6h", 0.1263, 0.5214, 0.25], ["O", "12i", 0.1624, 0.7282, 0.5797]]}}, "values": {"volume_Å3_per_atom": 11.54, "density_g_per_cm3": 3.26, "formation_energy_eV_per_atom": -2.232, "cohesive_energy_eV_per_atom": 5.55, "band_gap_eV": 2.27, "least_direct_gap_eV": 2.3, "magnetic_order": "antiferromagnetic", "net_spin_moment_μB_per_formula_unit": 0.0, "largest_atomic_spin_moment_μB": 3.92}, "measured": ["Measured at an unlisted temperature: a = 8.031 Å and c = 7.409 Å (Zhang et al., Journal of Solid State Chemistry, 2010; COD 1563586). The relaxed volume is 0.4% larger. In the measured cell, the relaxed fractional coordinates put every atom within 0.02 Å of its measured place."], "notes_on_the_results": {"notes": ["Relaxed Fe₂BP₃O₁₂: space group P6_3/m, 36 atoms in the primitive cell, 11.54 Å³ per atom, 3.26 g/cm³", "Neighbours: Fe has 6 O (3 at 1.92 and 3 at 2.11 Å) [FeO₆ octahedron, angles 75 to 98°]. B has 3 O at 1.36 Å. P has 4 O (2 at 1.51, 1 at 1.53 and 1 at 1.59 Å). O1 has 1 B at 1.36 Å and 1 P at 1.59 Å (B–O–P 136°). O2 has 1 P at 1.53 Å and 2 Fe at 2.11 Å. O3 has 1 P at 1.51 Å and 1 Fe at 1.92 Å (P–O–Fe 142°). The shortest Fe–Fe distance is 3.01 Å.", "Formation energy: −2.232 eV per atom, from ferromagnetic bcc Fe (space group Im-3m), α-rhombohedral B (space group R-3m), black P (space group Cmce; measured enthalpies usually start from red P or else from white P, which lies higher) and O₂ molecules.", "Magnetism: antiferromagnetic, with no net moment. Spins are opposed in all of the Fe–Fe pairs at 3.01 Å. The spins form alternating (111) layers, 1.8 Å apart. The moments within atomic spheres, whose radii are about 0.4 of each atom's shortest bond and so grow with it, are Fe ±3.92, O3 ±0.09 μB.", "This is the lowest state found from 12 collinear starts. On the structure relaxed from parallel spins, rougher runs with fewer k-points give the states these energies in meV per Fe, by the share of Fe–Fe pairs that are opposed: this order (all at 3.00 Å, all at 4.43 Å and none at 4.69 Å), −19.5; all at 3.00 Å, all at 4.43 Å and 1/3 at 4.69 Å, −15.5; none at 3.00 Å, all at 4.43 Å and half at 4.69 Å, −14.9; none at 3.00 Å, none at 4.43 Å and all at 4.69 Å, −13.3; parallel, 0. With each relaxed and with the full k-points, this state lies 19.8 meV per Fe below parallel spins. The list leaves out further states, from −11.6 up.", "Band gap (r²SCAN): 2.27 eV, indirect, from L to Γ. The least direct gap is 2.30 eV, at A."]}, "run_times": {"this_calculation": ["The learned potential PET-OMat, first guess at the structure, which DFT may not use (36 atoms): 12 s on 4 vCPUs (AMD EPYC).", "r²SCAN single point, 5 runs (36 atoms, 3×3×3 k-mesh): from 12 s (light settings) to 34 s (spin-polarised, light settings) on 4 vCPUs (Intel Xeon), summing to 2.0 min.", "r²SCAN single point, 12 runs (spin-polarised): from 5 s (36 atoms, 3×3×3 k-mesh, light settings) to 38 s (72 atoms, 32 k-points, light settings) on 16 vCPUs, summing to 3.8 min.", "r²SCAN relaxation, 2 runs (36 atoms, 3×3×3 k-mesh, spin-polarised): 10 s (5 steps) and 46 s (7 steps) on 16 vCPUs.", "r²SCAN single point with band energies, 2 runs (36 atoms, 5×5×5 k-mesh, spin-polarised): 21 s (bands at 52 k-points) and 71 s (bands at 39 k-points) on 16 vCPUs.", "Together these used 1.8 vCPU-hours."]}}